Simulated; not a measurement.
{"formula": "Ir2B3", "space_group": "P6_3/mmc", "property": "surface energy and work function", "of": {"face": "(1 0 -1 1)", "termination": "B, with B at 0.12 Å and IrB at 0.57 Å beneath it as cut"}, "method": {"name": "r²SCAN on a slab", "program": "dft", "known_error": "In our r²SCAN tests, work functions were 0.2 eV too low on average and up to 0.7 (37 faces of 16 crystals), and five elements' mean surface energies within 21% of measurement; compounds' are untested."}, "notes": ["The surface stress is rough: in our test on one face of a metal, it went from 0.8 to 1.9 N/m with the mesh and the thickness.", "The cut breaks 25.9 Ir–B (2.16 to 2.24 Å), 20.7 Ir–Ir (3.11 Å) and 7.8 B–B (2.03 Å) bonds per nm², for the two new faces together.", "The slab is bare and stoichiometric. A learned potential (PET-OMat) chose its cut and starting positions, from which r²SCAN relaxed it, with its middle held. A reconstruction may have been missed, and no other thickness was tried.", "The values leave out spin–orbit coupling."], "values": {"surface_energy_J_per_m2": 1.89, "work_function_eV": 5.33, "tensile_surface_stress_averaged_over_directions_N_per_m": 0.5, "outer_atoms_move_out_from_slab_middle_A": {"B": -0.27}}, "structure": {"cell": {"a": 3.111, "c": 12.115}, "sites": [["Ir", "4f", "1/3", "2/3", 0.6389], ["B", "2c", "1/3", "2/3", 0.25], ["B", "4f", "1/3", "2/3", 0.0392]], "relaxed_in": "r²SCAN", "starting_structure": "a calculated one from the Alexandria database", "slab": {"atoms": 50, "thickness_A": 13.1, "surface_cell": {"a": 3.11, "b": 12.51, "gamma": 82.9}}}, "ground_state": {"method": "r²SCAN", "program": "dft", "energy_above_hull_meV_per_atom": 64, "magnetic_order": "none"}, "run_times": {"this_property": ["The learned potential PET-OMat, first guess at the structure, which DFT may not use (10 atoms): 9 s on 4 vCPUs (AMD EPYC).", "The learned potential PET-OMat, screening and relaxations of candidate slabs, 3 runs (at most 112 atoms): from 29 s (1 face) to 7.9 min (14 faces) on 16 vCPUs (AMD EPYC), summing to 11 min.", "r²SCAN relaxation in a fixed cell, 3 runs (cell with vacuum): from 23 s (20 atoms, 84 k-points, 7 steps) to 96 s (80 atoms, 18 k-points, 9 steps) on 16 vCPUs (AMD EPYC), summing to 2.8 min.", "r²SCAN relaxation in a fixed cell (10 atoms, 144 k-points, cell with vacuum, 5 steps): 15 s on 4 vCPUs (AMD EPYC).", "r²SCAN single point, 5 runs: from 24 s (20 atoms, 198 k-points, cell with vacuum) to 83 s (50 atoms, 90 k-points, cell with vacuum) on 16 vCPUs (AMD EPYC), summing to 4.2 min.", "r²SCAN single point, 3 runs (10 atoms): from 15 s (324 k-points, cell with vacuum) to 87 s (2,250 k-points) on 4 vCPUs (AMD EPYC), summing to 2.0 min.", "Together these used 5.0 vCPU-hours.", "These runs were for 4 cuts of its faces together."]}}